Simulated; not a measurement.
{"formula": "W4Mo3", "space_group": "I4/mmm", "property": "Bader charges", "method": {"name": "r²SCAN, with Bader's analysis of the density", "program": "our DFT code", "known_error": "In our tests on over 100 crystals, our DFT code's and VASP's mean charges of an element differed by 0.01 e in the median, and by about 0.3 e at most, in perchlorates, where our DFT code's match a calculation with all the electrons."}, "notes": ["A Bader charge is not an oxidation state: in a salt it's usually smaller, and in an alloy it also counts how the atoms share the space.", "Our own script averages the atoms' charges, and gives any maximum of the density on a bond between two like atoms of a non-metal or metalloid to those atoms.", "Electrons between the atoms, as in an electride, count as an atom's unless the density has a maximum there.", "The values leave out spin–orbit coupling."], "values": {"mean_charges_e": {"W": -0.06, "Mo": 0.07}, "mean_basin_volumes_Å3": {"W": 16.3, "Mo": 15.1}}, "structure": {"cell": {"a": 3.161, "c": 22.149}, "sites": [["W", "4e", 0, 0, 0.1431], ["W", "4e", 0, 0, 0.4286], ["Mo", "2a", 0, 0, 0], ["Mo", "4e", 0, 0, 0.2856]], "relaxed_in": "r²SCAN", "starting_structure": "a calculated one from the Alexandria database"}, "ground_state": {"method": "r²SCAN", "program": "our DFT code", "energy_above_hull_meV_per_atom": 6, "magnetic_order": "none"}, "run_times": {"this_property": ["Our DFT code, r²SCAN single point with Bader charges (7 atoms, 1,024 k-points): 33 s on 4 vCPUs (AMD EPYC)."]}}